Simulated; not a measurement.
{"formula": "CsPt2S3", "space_group": "R-3m", "property": "relaxed structure and formation energy", "method": {"name": "r²SCAN+rVV10", "program": "our DFT code", "known_error": "On compounds with a large volume per atom in our tests, it missed measured formation enthalpies by 0.06 eV per atom and volumes by 1.7% on average. Its competing phases and elements may have used any of our builds. Put on one zero, their energies agreed within 0.13 meV per atom in nine of ten, but about one magnetic run in fifty ended in another state."}, "notes": ["A learned potential took the relaxation's first steps, and DFT finished it. No distortion of lower symmetry was looked for, except any that an order of spins or orbitals brings, so the crystal may be unstable against one.", "The values with spin–orbit coupling rest on a further run, with no atom moved. All the others leave it out. In our tests on six compounds, our DFT code and VASP differed by 0.01 eV per atom on average in the coupling's effect on the formation energy.", "The hull is built from a list of measured and predicted phases of these elements, in the same method. Most of those were relaxed by a learned potential and then loosely by DFT, which in a few left the potential's cell as it was.", "In our tests the cohesive energies of 22 transition metals missed by 0.4 eV per atom on average, and a compound carries its elements' errors in proportion.", "A label such as Pt1 counts that element's sites, in the structure's order.", "The formation energy is relative to bcc Cs, fcc Pt and orthorhombic S₈.", "Our list of phases has no other structure of this formula, so none was compared.", "The gap in r²SCAN+rVV10 is typically 20 to 30% too narrow, by our tests.", "With spin–orbit coupling a gap in r²SCAN+rVV10 is usually too narrow, so it needn't be nearer the real one than the gap without."], "values": {"formation_energy_eV_per_atom": -0.82, "energy_above_hull_meV_per_atom": 0, "cohesive_energy_eV_per_atom": 4.53, "band_gap_eV": 1.43, "gap_is_direct": false, "least_direct_gap_eV": 1.45, "density_g_per_cm3": 6.8, "volume_Å3_per_atom": 25.22, "magnetic_order": "none", "formation_energy_with_spin_orbit_eV_per_atom": -0.806, "band_gap_with_spin_orbit_eV": 1.32, "least_direct_gap_with_spin_orbit_eV": 1.32, "dimensions_of_bonding": 3, "is_polar": false, "nearest_neighbours_Å": {"Pt–S": 2.34, "Cs–Pt": 3.56}, "neighbours": {"Cs": "3 Pt at 3.56 Å, 9 S (3 at 3.57 and 6 at 3.94 Å) and 3 Cs at 4.24 Å [3 more S at 4.55 Å]", "Pt1": "6 S at 2.40 Å [PtS₆ octahedron, angles 82 to 98°]", "Pt2": "4 S at 2.34 Å, 6 Pt at 3.53 Å and 2 Cs at 3.56 Å", "S": "3 Pt (2 at 2.34 and 1 at 2.40 Å) and 3 Cs (1 at 3.57 and 2 at 3.94 Å)"}, "lowest_mixture_of_other_formulas": [{"formula": "Cs2Pt3S4", "space_group": "Fmmm", "share_of_atoms": 0.75, "formation_energy_eV_per_atom": -0.877, "structure_is_from": "the Materials Project"}, {"formula": "PtS2", "space_group": "P-3m1", "share_of_atoms": 0.25, "formation_energy_eV_per_atom": -0.444, "structure_is_from": "the Materials Project"}], "energy_above_that_mixture_meV_per_atom": -51}, "structure": {"cell": {"a": 7.068, "c": 20.989}, "sites": [["Cs", "6c", 0, 0, 0.1944], ["Pt", "3a", 0, 0, 0], ["Pt", "9e", 0.5, 0, 0], ["S", "18h", 0.1627, 0.8373, 0.6104]], "relaxed_in": "r²SCAN+rVV10", "before_relaxation": {"source": "a calculated one, made by putting other elements into a structure from the Materials Project or the Crystallography Open Database and relaxing it with the learned potential PET-OMat", "space_group": "R-3m", "cell": {"a": 7.188, "c": 21.51}, "sites": [["Cs", "6c", 0, 0, 0.1947], ["Pt", "3a", 0, 0, 0], ["Pt", "9e", 0.5, 0, 0], ["S", "18h", 0.1627, 0.8373, 0.613]]}}, "notes_on_the_results": {"notes": ["Through its 6 S, Pt1 shares edges with 6 Pt. Through its 4 S, Pt2 shares edges with 2 Pt, and corners with 4 Pt (Pt–S–Pt 98°). That count leaves out Cs.", "The relaxed crystal is itself among the listed phases, one built by analogy with a form of KPt₂S₃.", "No moments survive from a start with parallel spins.", "The band gap is indirect, from a point near k = (0.23, 0.23, 1.5) to the zone-boundary point k = (0, 0.5, 1). At their nearest, the two edges' k-points lie 0.30 Å⁻¹ apart. The least direct gap lies at the zone-boundary point k = (0, 0.5, 1). Here k is in the reciprocal axes of the conventional cell."]}, "run_times": {"relaxation_and_ground_state": ["The learned potential PET-MAD, first guess at the structure, which DFT may not use (12 atoms): 13 s on 4 vCPUs (Intel Xeon).", "Our DFT code, r²SCAN+rVV10 single point, 3 runs (12 atoms): from 7 s (25 k-points) to 18 s (50 k-points, spin-polarised) on 4 vCPUs, summing to 38 s.", "Our DFT code, r²SCAN+rVV10 relaxation (12 atoms, 50 k-points, 5 steps): 10 s on 4 vCPUs (Intel Xeon 6975P-C).", "Our DFT code, r²SCAN+rVV10 single point with band energies, 4 runs (12 atoms, 50 k-points): from 5 s (bands at 6 k-points) to 18 s (bands at 19 k-points) on 4 vCPUs (Intel Xeon), summing to 42 s.", "Our DFT code, r²SCAN+rVV10+SOC single point with band energies (12 atoms, 25 k-points, bands at 10 k-points): 17 s on 4 vCPUs (Intel Xeon Platinum 8488C).", "Our DFT code, r²SCAN+rVV10+SOC single point with band energies (12 atoms, 25 k-points, with a search for the band edges over many further k-points): 9 s on 16 vCPUs (AMD EPYC).", "Together these used 10 vCPU-minutes."]}}